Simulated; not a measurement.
{"material": "ZrO2, as a (011) film at -3% biaxial strain", "series": ["ZrO2, in a cell of 32 formula units, as a film at -3% strain: the film's plane changes", "Fluorite oxides, in a cell of 32 formula units, as a (011) film at -3% strain: the host changes", "ZrO2, in a cell of 32 formula units, as a (011) film: the strain changes"], "method": "Plane-wave PAW DFT in our DFT code, with static nuclei, in a neutral periodic cell of 32 formula units, Zr32O64. Structures were searched with the learned potential PET-MAD, which also proposed the steps, and relaxed on r²SCAN+rVV10's forces at the k-point (¼, ¼, ¼). Values in r²SCAN, PBEsol and LDA are each relaxed again in that functional, on its own lattice, and HSE06's are single points on the r²SCAN+rVV10 structures. Energies, gaps and charges are taken on four k-points that include Γ, after a search for lower electronic states, which also tries spin in the main method, and in the others if the gap is narrow. A gap is between the last filled and the first empty level there, a defect's included. The smooth cutoff is centred at 570 eV, or 510 eV in HSE06. The film is a bulk cell with no surfaces, whose plane is held at this strain from the same composition's stress-free polar phase (positive is tensile). It can stretch and shear out of that plane. The polar phase's long axis is a, its polar and spacer layers alternate along b, and its polar axis is c. Space groups are those of the pure oxides. The starting state was tested for a plateau by relaxing its atoms further, towards 0.001 eV/Å, and then its cell if they moved, and any fall of over 0.5 meV per formula unit was kept. The reversed states and any minimum on a route weren't tested so. Coordinations are Hoppe's effective ones, with their weighted bond lengths. Uniform reversal is a climbing elastic band on which the rows of anions along c are held in step, as is the ions' net shift along a and b. The atoms are otherwise free. A barrier is its top over the starting state. That top wasn't tested for a second unstable direction, so a lower way may lie beside it. The polarisation is half the charge that a reversal moves along c, by Berry phases. Those phases, and the images' and the reversed state's energies, are at (¼, ¼, ¼). The steepest slope is the field along c at which the band's own path would run downhill throughout. Nothing is relaxed in a field, so it only estimates the intrinsic coercive field. Real films switch by nuclei and moving walls, at lower fields. The free path holds no atoms, and its barrier depends on the cell's size. It was searched with PET-MAD, on which its way between the saddles rests. The other methods have only the saddle that is highest in the main one.", "known_errors": ["The checks against measurements give mean differences, for r²SCAN+rVV10 unless another method is named. Our marks were set beforehand. A value's is in brackets, and changes between compositions or stresses have to be within 50% of their size, with 80% going the right way.", "The polarisation by the tetragonal route, against spontaneous ones inferred from Y-doped HfO2 films: 12% off on 3 values (mark 20%). This met our marks.", "That polarisation, against √3 times the remanent one of (111) HfO2 films with Ce, Y or Zr: 2.1 times as large on 5 values (mark 20%); the changes are 46% off; 2 of 2 go the right way. This missed our marks. A remanent value counts only the part of a film that is polar and switches.", "The steepest slope of a uniform reversal's energy against its polarisation, on the route where it's least, against the coercive fields along c of (111) HfO2 films with Ce, Y or Zr: 7.7 times as large on 5 values (mark 50%). This missed our marks. Films switch by nuclei and moving walls.", "Barriers have no measured values. Other dopants weren't checked, nor the effects of vacancies or strain.", "VASP's r²SCAN+rVV10 differs by 4% on 22 barriers (of 74 meV per formula unit on average).", "In undoped crystals, on 24 barriers (of 106 meV per formula unit on average), the differences from the RPA are 5% for r²SCAN+rVV10, 7% for r²SCAN, 5% for PBEsol, 9% for LDA and 12% for HSE06.", "The free path is searched twice, the second time harder, and the lower sound one is kept. ", "Our DFT code warns that the Berry phases' mesh is coarse, but 2×2×4 k-points changed 15 polarisations by 0.3% at most.", "Another quasi-random arrangement of the dopants changed 48 uniform barriers by 11% on average, and 37 meV per formula unit at most."], "doubts": ["Some of these results are doubtful; see the notes after them."], "starting_state": {"r²SCAN+rVV10": {"a_b_c_A": [5.113, 5.075, 5.071], "angles_deg": [86.6, 90.0, 90.0], "volume_per_cation_site_A3": 32.84, "by_element": {"Zr": {"coordination": 6.8, "bond_A": 2.127, "bader_charge_e": 2.69}, "O": {"coordination": 3.4, "bond_A": 2.126, "bader_charge_e": -1.34}}, "mean_anion_shifts_from_fluorite_A": {"tetragonal_along_a": 0.34, "polar_along_c": 0.304, "antipolar_along_c": 0.286}, "mean_stress_in_the_plane_GPa": -11.8}, "gap_eV": {"r²SCAN+rVV10": 4.44, "HSE06": 5.56}}, "uniform_reversal": {"by the tetragonal structure": {"motion": "The threefold oxygens go back through their fluorite sites, and the same layers end polar.", "barrier_meV_per_formula_unit": {"r²SCAN+rVV10": 31.2, "HSE06": 27.4}, "polarisation_uC_per_cm2": {"r²SCAN+rVV10": 59.6, "r²SCAN": 57.8, "PBEsol": 59.6, "LDA": 60.8}, "steepest_slope_as_a_field_there_and_back_MV_per_cm": {"r²SCAN+rVV10": [9.4, 9.1], "r²SCAN": [9.1, 8.9], "PBEsol": [8.8, 8.6], "LDA": [10.6, 10.6]}, "reversed_state's_energy_meV_per_formula_unit": {"r²SCAN+rVV10": 0.0, "r²SCAN": 0.0, "PBEsol": 0.0, "LDA": 0.0}, "r²SCAN+rVV10": {"tetragonal_minimum": "yes", "note": "A structure on the way lies below both polar states, so they're only metastable against it.", "polarisation_normal_to_the_film_uC_per_cm2": 43.4, "anions'_mean_travel_against_the_cations_A": 0.609, "effective_charge_of_an_anion_over_that_travel_e": -2.01, "images": {"charge_switched_uC_per_cm2": [0.0, 7.0, 14.4, 24.9, 33.5, 43.4, 59.9, 75.9, 87.2, 94.4, 104.9, 112.2, 119.2], "energy_meV_per_formula_unit": [0.0, 6.6, 20.7, 31.3, 25.5, 9.5, -4.3, 9.0, 25.9, 30.2, 19.8, 6.4, 0.0], "largest_force_left_eV_per_A": 0.04}}, "top": {"r²SCAN+rVV10": {"a_b_c_A": [5.113, 5.085, 5.091], "angles_deg": [86.3, 90.0, 90.0], "volume_per_cation_site_A3": 33.02, "by_element": {"Zr": {"coordination": 6.6, "bond_A": 2.126, "bader_charge_e": 2.69}, "O": {"coordination": 3.3, "bond_A": 2.125, "bader_charge_e": -1.35}}, "mean_anion_shifts_from_fluorite_A": {"tetragonal_along_a": 0.281, "polar_along_c": 0.166, "antipolar_along_c": 0.112}, "mean_stress_in_the_plane_GPa": -10.7}, "gap_eV": {"r²SCAN+rVV10": 4.5, "HSE06": 5.64}}}, "with the layers changing roles": {"motion": "The spacer layers turn polar as the polar ones turn into spacers. Halfway is the Pbcn structure, or the tetragonal one where the antipolar shift vanishes.", "barrier_meV_per_formula_unit": {"r²SCAN+rVV10": 28.9, "r²SCAN": 27.7, "PBEsol": 26.5, "LDA": 22.1, "HSE06": 25.2}, "polarisation_uC_per_cm2": {"r²SCAN+rVV10": 59.6, "r²SCAN": 57.8, "PBEsol": 59.6, "LDA": 60.8}, "steepest_slope_as_a_field_there_and_back_MV_per_cm": {"r²SCAN+rVV10": [8.6, 8.6], "r²SCAN": [8.3, 8.3], "PBEsol": [8.1, 8.1], "LDA": [10.2, 10.0]}, "reversed_state's_energy_meV_per_formula_unit": {"r²SCAN+rVV10": 0.0, "r²SCAN": 0.0, "PBEsol": 0.0, "LDA": 0.0}, "antipolar_shift_near_halfway_A": {"r²SCAN+rVV10": 0.0, "r²SCAN": 0.0, "PBEsol": 0.0, "LDA": 0.0}, "r²SCAN+rVV10": {"note": "A structure on the way lies below both polar states, so they're only metastable against it.", "polarisation_normal_to_the_film_uC_per_cm2": 43.4, "anions'_mean_travel_against_the_cations_A": 0.609, "effective_charge_of_an_anion_over_that_travel_e": -2.01, "images": {"charge_switched_uC_per_cm2": [0.0, 11.5, 24.6, 36.9, 45.9, 55.6, 58.5, 64.4, 73.0, 83.3, 94.6, 107.8, 119.2], "energy_meV_per_formula_unit": [0.0, 14.1, 28.9, 18.5, 4.9, -3.5, -4.1, -3.2, 4.6, 19.8, 28.9, 14.0, 0.0], "largest_force_left_eV_per_A": 0.04}}, "top": {"r²SCAN+rVV10": {"a_b_c_A": [5.113, 5.086, 5.092], "angles_deg": [86.2, 90.0, 90.0], "volume_per_cation_site_A3": 33.03, "by_element": {"Zr": {"coordination": 6.6, "bond_A": 2.126, "bader_charge_e": 2.69}, "O": {"coordination": 3.3, "bond_A": 2.126, "bader_charge_e": -1.35}}, "mean_anion_shifts_from_fluorite_A": {"tetragonal_along_a": 0.281, "polar_along_c": -0.168, "antipolar_along_c": 0.112}, "mean_stress_in_the_plane_GPa": -10.5}, "gap_eV": {"r²SCAN+rVV10": 4.5, "HSE06": 5.64}}}, "across the cation planes": {"motion": "The threefold oxygens go on through a plane of cations, by the Pbcm structure. That moves charge the opposite way to the other two routes.", "barrier_meV_per_formula_unit": {"r²SCAN+rVV10": 113.0, "r²SCAN": 127.1, "PBEsol": 121.6, "LDA": 117.5, "HSE06": 147.8}, "polarisation_uC_per_cm2": {"r²SCAN+rVV10": 64.1, "r²SCAN": 65.3, "PBEsol": 64.6, "LDA": 65.3}, "steepest_slope_as_a_field_there_and_back_MV_per_cm": {"r²SCAN+rVV10": [12.7, 12.7], "r²SCAN": [13.8, 13.8], "PBEsol": [13.7, 13.6], "LDA": [13.4, 13.4]}, "reversed_state's_energy_meV_per_formula_unit": {"r²SCAN+rVV10": 0.0, "r²SCAN": 0.0, "PBEsol": 0.0, "LDA": 0.0}, "r²SCAN+rVV10": {"polarisation_normal_to_the_film_uC_per_cm2": 46.7, "anions'_mean_travel_against_the_cations_A": 0.659, "effective_charge_of_an_anion_over_that_travel_e": -1.99, "images": {"charge_switched_uC_per_cm2": [0.0, 7.8, 18.0, 31.5, 47.3, 64.1, 80.9, 96.6, 110.2, 120.5, 128.2], "energy_meV_per_formula_unit": [0.0, 6.7, 28.6, 63.6, 98.1, 112.9, 98.3, 63.9, 28.9, 6.8, 0.0], "largest_force_left_eV_per_A": 0.03}}, "top": {"r²SCAN+rVV10": {"a_b_c_A": [5.113, 5.087, 4.965], "angles_deg": [87.6, 90.0, 90.0], "volume_per_cation_site_A3": 32.25, "by_element": {"Zr": {"coordination": 6.1, "bond_A": 2.114, "bader_charge_e": 2.67}, "O": {"coordination": 3.1, "bond_A": 2.102, "bader_charge_e": -1.34}}, "mean_anion_shifts_from_fluorite_A": {"tetragonal_along_a": 0.38, "polar_along_c": 0.621, "antipolar_along_c": 0.621}, "mean_stress_in_the_plane_GPa": -8.4}, "gap_eV": {"r²SCAN+rVV10": 4.61, "HSE06": 5.71}}}}, "easiest_uniform_route": {"r²SCAN+rVV10": "with the layers changing roles", "LDA": "with the layers changing roles", "HSE06": "with the layers changing roles"}, "lowest_free_path_found": {"search": "PET-MAD relaxed 14 paths, towards 3 reversed states. The one that was kept, by its r²SCAN+rVV10 top, began as the route by the tetragonal structure, taken as a moving front. It has 3 high summits in PET-MAD, of which r²SCAN+rVV10 refined 1.", "barrier_meV_per_formula_unit": {"r²SCAN+rVV10": 10.7, "r²SCAN": 9.4, "PBEsol": 8.6, "LDA": 6.1, "HSE06": 8.9}, "PET-MAD": {"deepest_well_on_the_way_under_both_polar_states_meV_per_formula_unit": 16}, "r²SCAN+rVV10": {"barrier_eV_per_cell": 0.34, "barrier_over_the_lowest_uniform_one": 0.37, "rows_of_oxygen_at_the_top": {"under a fifth of the way": 6, "on their way": 2, "over four fifths of the way": 0}}, "top": {"r²SCAN+rVV10": {"a_b_c_A": [5.113, 5.099, 5.107], "angles_deg": [86.0, 90.0, 90.0], "volume_per_cation_site_A3": 33.2, "by_element": {"Zr": {"coordination": 6.6, "bond_A": 2.129, "bader_charge_e": 2.69}, "O": {"coordination": 3.4, "bond_A": 2.129, "bader_charge_e": -1.34}}, "mean_anion_shifts_from_fluorite_A": {"tetragonal_along_a": 0.308, "polar_along_c": 0.227, "antipolar_along_c": 0.171}, "mean_stress_in_the_plane_GPa": -8.7}, "gap_eV": {"r²SCAN+rVV10": 4.24, "HSE06": 5.36}}}, "changes": {"from": "ZrO2, as a (011) film at 0% biaxial strain", "the barrier to uniform reversal by the tetragonal structure, in meV per formula unit": {"r²SCAN+rVV10": -12.2, "methods_agree_on_the_sign": "yes"}, "the barrier to uniform reversal with the layers changing roles, in meV per formula unit": {"r²SCAN+rVV10": -14.5, "r²SCAN": -14.0, "PBEsol": -16.7, "LDA": -19.7, "HSE06": -17.0, "methods_agree_on_the_sign": "yes"}, "the barrier to uniform reversal across the cation planes, in meV per formula unit": {"r²SCAN+rVV10": -19.3, "PBEsol": -16.2, "LDA": -18.3, "HSE06": -17.5, "methods_agree_on_the_sign": "yes"}, "the barrier on the lowest free path found, in meV per formula unit": {"r²SCAN+rVV10": -32.5, "r²SCAN": -32.2, "PBEsol": -34.5, "LDA": -35.6, "HSE06": -33.1, "methods_agree_on_the_sign": "yes", "note": "The two paths lead to different reversed states, by different routes, which the methods can rank differently."}, "the polarisation that reverses by the tetragonal structure, in μC/cm²": {"r²SCAN+rVV10": 5.9, "r²SCAN": 6.1, "PBEsol": 5.1, "LDA": 4.4, "methods_agree_on_the_sign": "yes"}, "the polarisation that reverses across the cation planes, in μC/cm²": {"r²SCAN+rVV10": -2.4, "r²SCAN": -2.5, "PBEsol": -1.6, "LDA": -0.8, "methods_agree_on_the_sign": "yes"}}, "r²SCAN+rVV10_structure_at_the_top_with_the_layers_changing_roles": {"cell_A": [[10.225, 0.0, 0.0], [-0.001, 10.167, 0.318], [-0.001, 0.349, 10.178]], "fractional_positions": {"Zr": "0.0058 0.9987 0.0304; 0.0058 0.9987 0.5304; 0.9901 0.2569 0.2816; 0.9901 0.2569 0.7816; 0.0058 0.4987 0.0304; 0.0058 0.4987 0.5304; 0.9901 0.7569 0.2816; 0.9901 0.7569 0.7816; 0.2442 0.9987 0.2804; 0.2442 0.9987 0.7804; 0.2598 0.2568 0.0316; 0.2598 0.2568 0.5316; 0.2442 0.4987 0.2804; 0.2442 0.4987 0.7804; 0.2598 0.7568 0.0316; 0.2598 0.7568 0.5316; 0.5058 0.9987 0.0304; 0.5058 0.9987 0.5304; 0.4901 0.2569 0.2816; 0.4901 0.2569 0.7816; 0.5058 0.4987 0.0304; 0.5058 0.4987 0.5304; 0.4901 0.7569 0.2816; 0.4901 0.7569 0.7816; 0.7442 0.9987 0.2804; 0.7442 0.9987 0.7804; 0.7598 0.2568 0.0316; 0.7598 0.2568 0.5316; 0.7442 0.4987 0.2804; 0.7442 0.4987 0.7804; 0.7598 0.7568 0.0316; 0.7598 0.7568 0.5316", "O": "0.1616 0.1083 0.1265; 0.0885 0.1083 0.3764; 0.1616 0.1083 0.6265; 0.0885 0.1083 0.8764; 0.1098 0.3654 0.1512; 0.1402 0.3654 0.4012; 0.1098 0.3654 0.6512; 0.1402 0.3654 0.9012; 0.1616 0.6083 0.1265; 0.0885 0.6083 0.3764; 0.1616 0.6083 0.6265; 0.0885 0.6083 0.8764; 0.1098 0.8654 0.1512; 0.1402 0.8654 0.4012; 0.1098 0.8654 0.6512; 0.1402 0.8654 0.9012; 0.4147 0.1437 0.1307; 0.3353 0.1437 0.3807; 0.4147 0.1437 0.6307; 0.3353 0.1437 0.8807; 0.3565 0.3878 0.1497; 0.3934 0.3878 0.3997; 0.3565 0.3878 0.6497; 0.3934 0.3878 0.8997; 0.4147 0.6437 0.1307; 0.3353 0.6437 0.3807; 0.4147 0.6437 0.6307; 0.3353 0.6437 0.8807; 0.3565 0.8878 0.1497; 0.3934 0.8878 0.3997; 0.3565 0.8878 0.6497; 0.3934 0.8878 0.8997; 0.6616 0.1083 0.1265; 0.5885 0.1083 0.3764; 0.6616 0.1083 0.6265; 0.5885 0.1083 0.8764; 0.6098 0.3654 0.1512; 0.6402 0.3654 0.4012; 0.6098 0.3654 0.6512; 0.6402 0.3654 0.9012; 0.6616 0.6083 0.1265; 0.5885 0.6083 0.3764; 0.6616 0.6083 0.6265; 0.5885 0.6083 0.8764; 0.6098 0.8654 0.1512; 0.6402 0.8654 0.4012; 0.6098 0.8654 0.6512; 0.6402 0.8654 0.9012; 0.9147 0.1437 0.1307; 0.8353 0.1437 0.3807; 0.9147 0.1437 0.6307; 0.8353 0.1437 0.8807; 0.8565 0.3878 0.1497; 0.8934 0.3878 0.3997; 0.8565 0.3878 0.6497; 0.8934 0.3878 0.8997; 0.9147 0.6437 0.1307; 0.8353 0.6437 0.3807; 0.9147 0.6437 0.6307; 0.8353 0.6437 0.8807; 0.8565 0.8878 0.1497; 0.8934 0.8878 0.3997; 0.8565 0.8878 0.6497; 0.8934 0.8878 0.8997"}}, "notes_on_the_results": {"doubts": ["In PET-MAD the free path passes through a structure 16 meV per formula unit below both polar states. The barrier that is given counts from the start, and the climb out of that structure is larger."]}, "run_times": ["tighter r²SCAN+rVV10 relaxations of the phases in our DFT code, 6 runs (96 atoms): 43 to 73 s each on 8 vCPUs (AMD EPYC, AMD EPYC 9755).", "one route's r²SCAN+rVV10 relaxations and elastic bands in our DFT code, with starts and steps from PET-MAD, 3 runs (96 atoms): 567 to 584 s each on 8 vCPUs (AMD EPYC 9755).", "a search for paths with PET-MAD, and its r²SCAN+rVV10 saddles in our DFT code, 2 runs (96 atoms): 949 to 1,455 s each on 16 vCPUs (AMD EPYC 9755).", "r²SCAN+rVV10 single points in our DFT code, with a search for lower electronic states and Bader charges (96 atoms): 1,329 s on 8 vCPUs (AMD EPYC 9755).", "the phases, bands and saddle relaxed again in r²SCAN, in our DFT code, with steps from PET-MAD (96 atoms): 1,456 s on 8 vCPUs (AMD EPYC 9755).", "tighter r²SCAN relaxations of the phases in our DFT code (96 atoms): 170 s on 8 vCPUs (AMD EPYC 9755).", "r²SCAN single points in our DFT code, with a search for lower electronic states (96 atoms): 523 s on 8 vCPUs (AMD EPYC 9755).", "the phases, bands and saddle relaxed again in PBEsol, in our DFT code, with steps from PET-MAD (96 atoms): 909 s on 8 vCPUs (AMD EPYC 9755).", "tighter PBEsol relaxations of the phases in our DFT code (96 atoms): 132 s on 8 vCPUs (AMD EPYC 9755).", "PBEsol single points in our DFT code, with a search for lower electronic states (96 atoms): 162 s on 8 vCPUs (AMD EPYC 9755).", "the phases, bands and saddle relaxed again in LDA, in our DFT code, with steps from PET-MAD (96 atoms): 1,043 s on 8 vCPUs (AMD EPYC 9755).", "tighter LDA relaxations of the phases in our DFT code (96 atoms): 131 s on 8 vCPUs (AMD EPYC 9755).", "LDA single points in our DFT code, with a search for lower electronic states (96 atoms): 136 s on 8 vCPUs (AMD EPYC 9755).", "HSE06 single points in our DFT code, with a search for lower electronic states (96 atoms): 54 s on one H100.", "r²SCAN+rVV10 single points in our DFT code, with a search for lower electronic states and Berry phases (96 atoms): 1,645 s on 8 vCPUs (AMD EPYC 9755).", "r²SCAN single points in our DFT code, with a search for lower electronic states and Berry phases (96 atoms): 1,460 s on 8 vCPUs (AMD EPYC 9755).", "PBEsol single points in our DFT code, with a search for lower electronic states and Berry phases (96 atoms): 386 s on 8 vCPUs (AMD EPYC 9755).", "LDA single points in our DFT code, with a search for lower electronic states and Berry phases (96 atoms): 367 s on 8 vCPUs (AMD EPYC 9755)."]}